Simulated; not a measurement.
{"formula": "K2CaZnBi2", "space_group": "Ibam", "property": "electric field gradients and quadrupole couplings", "method": {"name": "r²SCAN+rVV10", "program": "dft", "known_error": "In our tests on 74 crystals, 83 quadrupole couplings of various elements lay typically 10% from the measured ones, and within 25% four times in five, though small ones can be far off."}, "notes": ["The gradients are for atoms at rest. Vzz is the tensor's principal value of largest size. A coupling is the size of eQVzz/h, for the isotope's tabulated quadrupole moment Q (Stone, IAEA, INDC(NDS)-0833, 2021, and for Bi arXiv:2503.19488). The gradients are calculated with harder PAW data than usual, which can change the gradients at elements other than Bi by about a tenth.", "Spin–orbit coupling is left out, which can move the gradients at and beside Bi. In our tests it moved some heavy elements' by next to nothing, and Bi's in Bi₂Se₃ by over half.", "The remaining notes are on the crystal's structure and ground state.", "The ground state's two gaps alone don't show whether spin–orbit coupling has inverted the bands.", "Without spin–orbit coupling, the gap in r²SCAN+rVV10 of a compound of Pb, Bi or Po can be far wider than the real one, as it is in PbTe and Bi₂Te₃.", "With spin–orbit coupling a gap in r²SCAN+rVV10 is usually too narrow, unless the bands are inverted, so it needn't be nearer the real one than the gap without."], "structure": {"cell": {"a": 7.079, "b": 16.234, "c": 7.259}, "sites": [["K", "8j", 0.2369, 0.3249, 0], ["Ca", "4a", 0, 0, 0.25], ["Zn", "4b", 0.5, 0, 0.25], ["Bi", "8j", 0.221, 0.6007, 0]], "relaxed_in": "r²SCAN+rVV10", "starting_structure": "a calculated one from the Alexandria database"}, "values": {"sites": {"K": {"Vzz_1e21_V_per_m2": -1.2, "asymmetry": 0.26, "isotope": "39K", "quadrupole_coupling_size_MHz": 1.75, "highest_NQR_line_MHz": 0.884}, "Ca": {"Vzz_1e21_V_per_m2": 1.93, "asymmetry": 0.4, "isotope": "43Ca", "quadrupole_coupling_size_MHz": 1.91, "highest_NQR_line_MHz": 0.402}, "Zn": {"Vzz_1e21_V_per_m2": -1.25, "asymmetry": 0.43, "isotope": "67Zn", "quadrupole_coupling_size_MHz": 3.69, "highest_NQR_line_MHz": 1.07}, "Bi": {"Vzz_1e21_V_per_m2": -42.4, "asymmetry": 0.4, "Vzz_axis": "at 88° to its shortest bond (to Zn)", "isotope": "209Bi", "quadrupole_coupling_size_MHz": 433, "highest_NQR_line_MHz": 71.1}}}, "ground_state": {"method": "r²SCAN+rVV10", "program": "dft", "energy_above_hull_meV_per_atom": 29, "magnetic_order": "none"}, "notes_on_the_results": {"notes": ["By Löwdin's projections, Bi's p orbital along the axis of Vzz holds 1.57 electrons, and the two across it 1.46 each on average. These counts move charge from anions to cations, so they compare only between sites with like neighbours, and to about 0.03 electron. In our tests an imbalance of under 0.2 electron followed the gradient poorly."]}, "run_times": {"this_property": ["r²SCAN+rVV10 single point with electric field gradients (12 atoms, 120 k-points, 800 eV cutoff): 1.9 min on 4 vCPUs (Intel Xeon).", "r²SCAN+rVV10 single point (12 atoms, 120 k-points): 65 s on 4 vCPUs (Intel Xeon).", "Together these used 12 vCPU-minutes."]}}